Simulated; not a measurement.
{"formula": "ScZr3Ti2", "space_group": "P-62m", "property": "optical response and colour of a metal", "method": {"name": "r²SCAN", "program": "dft", "known_error": "In our tests on 21 metals, its reflectance near 633 nm missed the measured one by 4 percentage points in the median, but by 19 to 28 in copper, TiN and AuAl₂, and in an earlier test by 38 in VN."}, "notes": ["The spectrum is that of independent particles, without local fields or spin–orbit coupling. The free electrons' damping isn't calculated, but taken as 0.1 eV. The transitions between bands are smeared by 0.1 eV, and their lifetimes, which would smooth peaks and dips, are left out.", "A reflectance is a flat surface's at normal incidence, and the colour is that of its mirror reflection in daylight. They and ε are means over polarisations. The film is free-standing and has that mean ε, and the sunlight is AM1.5G. The sphere is far smaller than the wavelength, and a value for a range is a mean over photon energy.", "These are the figures of the magnetic order that is given, and can change much with that order. The plasma energy and colour can be far off if the moments are false.", "The lowest plasmon is taken as the first energy at which ε₁ rises through zero with an ε₂ under 2, or under 5 if that zero is sharp. The strongest peak of energy loss can lie far higher. Over 8 eV ε₁ often grazes zero, so the plasmon can be many eV wide, and another zero could have counted. Its energy hasn't been tested against measurement.", "The remaining notes are on the crystal's structure and ground state.", "r²SCAN can give a metal moments that are too large, or that the real one lacks, and can choose the wrong order."], "structure": {"cell": {"a": 5.504, "c": 4.983}, "sites": [["Sc", "1a", 0, 0, 0], ["Zr", "3g", 0.3502, 0, 0.5], ["Ti", "2c", "1/3", "2/3", 0]], "relaxed_in": "r²SCAN", "starting_structure": "a calculated one from the Open Quantum Materials Database"}, "values": {"unscreened_plasma_energy_of_free_electrons_eV": 2.15, "least_unscreened_plasma_energy_over_polarisations_eV": 1.87, "polarisation_of_plasmon_and_onset": "across c", "lowest_plasmon_eV": 9.08, "interband_onset_eV": null, "reflectance_percent": {"450 nm": 60, "550 nm": 58, "633 nm": 57, "650 nm": 57}, "permittivity_at_633_nm": {"ε1": 1.3, "ε2": 25}, "interband_ε2": {"0.5 eV": 47, "0.75 eV": 66, "1 eV": 52, "1.25 eV": 38, "1.5 eV": 34, "2 eV": 26, "3 eV": 14, "5 eV": 7.3}, "colour_CIELAB": {"L*": 81, "a*": 0, "b*": -2, "C*": 2}, "sunlight_absorbed_by_an_opaque_piece_percent": 39, "daylight_through_a_10_nm_film_percent": 17, "width_of_hyperbolic_range_eV": 0.0, "absorption_of_a_small_sphere_in_water_um2_per_um3": {"400 to 700 nm": 13, "700 to 1350 nm": 3.9}, "mean_interband_ε2_from_800_to_2500_nm": 48}, "ground_state": {"method": "r²SCAN", "program": "dft", "energy_above_hull_meV_per_atom": 68, "magnetic_order": "antiferromagnetic"}, "notes_on_the_results": {"notes": ["The free electrons' plasma energy is 2.15 eV (2.3 across c and 1.9 along c). The plasmon is given for light polarised across c, where the crystal conducts best. That polarisation's ε₁ first rises through zero at 0.28 eV, but with an ε₂ of 63 that is too damped to count as a plasmon. The lowest zero that is sharp, or has little loss, is the plasmon at 9.08 eV.", "Up to 8 eV, the mean ε₂ of the transitions between bands has local peaks of 66 at 0.8 eV and 3.7 at 7.6 eV. For light polarised across c, the ε₂ of the transitions between bands is already over 1 at 0.3 eV, the lowest energy that is looked at, so no onset is given. A clear window, in which it stays under 1 just above the plasmon, is looked for only where the plasmon lies under 5 eV.", "At 633 nm, by axis, ε is 3.7 + 26i across c and −3.3 + 24i along c. Depending on the polarisation, it reflects 56% across c and 59% along c, a contrast of 4 points by the unrounded values.", "The absorption of a small sphere of it in water has no strong, clear peak between 0.5 and 5 eV, but rises to 70 μm² per μm³ by 5 eV. The sphere's plasmon needs ε₁ near −3.5 and a small ε₂.", "From 1.50 eV to 2.28 eV, ε₁ is negative for one polarisation and positive for another, and that is the widest of several such stretches. But to count as hyperbolic it has to be larger in size than ε₂ in both, and no such range is 0.05 eV wide. Within that stretch it comes nearest at 1.92 eV, where ε is 3.8 + 26i across c and −3.8 + 24i along c."]}, "run_times": {"this_property": ["r²SCAN single point with independent-particle optics (6 atoms, 810 k-points, 106 bands, k·p interpolation between the k-points, spin-polarised): 2.8 min on 4 vCPUs (Intel Xeon)."]}}